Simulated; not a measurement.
{"formula": "V6Mo5Mn", "space_group": "Immm", "property": "Bader charges", "method": {"name": "r²SCAN, with Bader's analysis of the density", "program": "our DFT code", "known_error": "In our tests on over 100 crystals, our DFT code's and VASP's mean charges of an element differed by 0.01 e in the median, and by about 0.3 e at most, in perchlorates, where our DFT code's match a calculation with all the electrons."}, "notes": ["Sites are numbered by element in the order of the structure's list, and are given only where an element's atoms differ by 0.05 e or more.", "A Bader charge is not an oxidation state: in a salt it's usually smaller, and in an alloy it also counts how the atoms share the space.", "Our own script averages the atoms' charges, and gives any maximum of the density on a bond between two like atoms of a non-metal or metalloid to those atoms.", "Electrons between the atoms, as in an electride, count as an atom's unless the density has a maximum there.", "The remaining notes are on the crystal's structure and ground state.", "r²SCAN can give a metal moments that are too large, or that the real one lacks, and can choose the wrong order."], "structure": {"cell": {"a": 4.267, "b": 6.087, "c": 13.032}, "sites": [["V", "4g", 0, 0.2487, 0], ["V", "8l", 0, 0.2511, 0.3329], ["Mo", "2b", 0, 0.5, 0.5], ["Mo", "4i", 0, 0, 0.1676], ["Mo", "4j", 0.5, 0, 0.3369], ["Mn", "2c", 0.5, 0.5, 0]], "relaxed_in": "r²SCAN", "starting_structure": "a calculated one from the Alexandria database"}, "values": {"mean_charges_e": {"V": 0.64, "Mo": -0.68, "Mn": -0.45}, "charges_of_unlike_sites_e": {"Mo1": -0.71, "Mo2": -0.65, "Mo3": -0.7}, "mean_basin_volumes_Å3": {"V": 10.9, "Mo": 17.9, "Mn": 14.6}}, "ground_state": {"method": "r²SCAN", "program": "our DFT code", "energy_above_hull_meV_per_atom": 26, "magnetic_order": "antiferromagnetic"}, "run_times": {"this_property": ["Our DFT code, r²SCAN single point with Bader charges (24 atoms, 270 k-points, spin-polarised): 98 s on 16 vCPUs (AMD EPYC)."]}}